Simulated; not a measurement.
{"formula": "Ba2PrSbO6", "space_group": "R-3", "property": "dielectric response", "method": {"name": "r²SCAN perturbation theory, at 0 K", "program": "our DFT code", "known_error": "In our tests against measurements, in r²SCAN, electronic permittivities of main-group and closed-shell compounds were typically 4% too high (65 crystals), and static ones from 20 to 40 were 16% off (20, mostly measured at room temperature); in oxides with 4f in the core, three electronic ones were within 7% and four static ones under 30 were 1 to 22% off."}, "notes": ["The indices and the reflectance, at normal incidence, hold well below the gap and above the vibrations, and the polarisability is by Clausius and Mossotti's relation. A single permittivity is a mean over directions, and the single index and the reflectance follow from the mean electronic permittivity. The principal indices are listed lowest first, and the birefringence is their spread.", "Tensors have x along a and y in the plane of a and b, and a Born tensor is that of the atom at its site's listed position, with a row for each direction of the field.", "The listed frequencies are harmonic, at Γ and transverse, with each degenerate set given once. Stability away from Γ wasn't calculated.", "The values leave out spin–orbit coupling.", "The remaining notes are on the crystal's structure and ground state.", "Pr is calculated as trivalent, with its 4f electrons held in the core, so their moment and levels are left out. Its PAW file is pslibrary's, regenerated with an added f projector that was set by agreement with VASP.", "Pr's filled 4f level can really lie above the anions' bands, and narrow the gap greatly.", "The gap in r²SCAN is usually too narrow, unless a real 4f level lies inside it.", "The ground state's values with spin–orbit coupling are our DFT code's without it, plus the changes that VASP finds in r²SCAN, since our DFT code can't add it with our PAW files that hold 4f electrons in the core."], "values": {"static_permittivity": 22.2, "electronic_permittivity": 4.02, "ionic_permittivity": 18.2, "refractive_index": 2.01, "principal_refractive_indices": [1.993, 2.013, 2.013], "birefringence": 0.02, "reflectance_below_the_gap": 0.112, "electronic_polarisability_Å3_per_formula_unit": 19.2, "static_permittivity_tensor": [[20.2, 0, 0], [0, 20.2, 0], [0, 0, 26.2]], "electronic_permittivity_tensor": [[4.05, 0, 0], [0, 4.05, 0], [0, 0, 3.97]], "born_charges_e": [{"site": "Ba", "mean": 2.68, "tensor": [[2.73, -0.01, 0], [0.01, 2.73, 0], [0, 0, 2.59]]}, {"site": "Pr", "mean": 4.39, "tensor": [[4.46, -0.15, 0], [0.15, 4.46, 0], [0, 0, 4.25]]}, {"site": "Sb", "mean": 5.04, "tensor": [[5.02, 0.12, 0], [-0.12, 5.02, 0], [0, 0, 5.08]]}, {"site": "O", "mean": -2.47, "tensor": [[-2.69, -0.4, 0.59], [-0.42, -2.29, 0.38], [0.62, 0.36, -2.42]]}], "infrared_active_frequencies_cm-1": [92, 112, 179, 186, 224, 266, 317, 326, 588, 594], "permittivity_that_each_adds": [4.58, 4.54, 1.68, 3.68, 0.14, 0.07, 0.74, 1.79, 0.34, 0.64], "other_optical_frequencies_cm-1": [33, 88, 108, 154, 354, 369, 563, 736], "highest_polar_longitudinal_frequency_cm-1": 693}, "measured": ["Measured on PrBa2SbO6 (Fm-3m): static permittivity 14.21 (at 1 MHz)."], "structure": {"cell": {"a": 6.116, "c": 14.831}, "sites": [["Ba", "6c", 0, 0, 0.2514], ["Pr", "3a", 0, 0, 0], ["Sb", "3b", 0, 0, 0.5], ["O", "18f", 0.0296, 0.4686, 0.2441]], "relaxed_in": "r²SCAN", "starting_structure": "a calculated one from the Materials Project"}, "ground_state": {"method": "r²SCAN", "program": "our DFT code", "energy_above_hull_meV_per_atom": 0, "magnetic_order_without_4f_moments": "none"}, "notes_on_the_results": {"notes": ["Of the 18.2 that the ions add to the mean permittivity, 4.58 comes from the vibration at 92 cm⁻¹ (kinetic energy 54% Ba, 23% O and 15% Sb), 4.54 from that at 112 cm⁻¹ (55% Ba, 17% O, 15% Sb and 12% Pr) and 3.68 from that at 186 cm⁻¹ (60% Pr and 30% O). The polar vibrations' mean frequency, weighted by what each adds and taken over inverse squares, is 129 cm⁻¹.", "The lowest optical vibration's kinetic energy is 91% O, and the highest one's 100% O.", "The structure's symmetry forbids piezoelectricity."]}, "run_times": {"this_property": ["Our DFT code, r²SCAN DFPT Γ-point phonons, permittivity and Born charges with their ground state (10 atoms, 4×4×4 k-mesh, 4×4×4 k-mesh for the field's response in a reduced basis, 8×8×8 k-mesh for the sum of the electric susceptibility): 2.2 min on 16 vCPUs (AMD EPYC)."]}}